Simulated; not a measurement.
{"formula": "RbPbRhF6", "space_group": "Imma", "property": "electric field gradients and quadrupole couplings", "method": {"name": "r²SCAN", "program": "dft", "known_error": "In our tests on 74 crystals, 83 quadrupole couplings of various elements lay typically 10% from the measured ones, and within 25% four times in five, though small ones can be far off."}, "notes": ["The gradients are for atoms at rest. Vzz is the tensor's principal value of largest size. A coupling is the size of eQVzz/h, for the isotope's tabulated quadrupole moment Q (Stone, IAEA, INDC(NDS)-0833, 2021). A site's number counts its element's sites in the structure's order.", "Spin–orbit coupling is left out, which can move the gradients at and beside Pb. In our tests it moved some heavy elements' by next to nothing, and Bi's in Bi₂Se₃ by over half.", "We haven't compared a gradient at Pb with measurement, so the known error doesn't cover it.", "The remaining notes are on the crystal's structure and ground state.", "In our tests on compounds of Rh, Ir, Pd, Pt or Au with oxygen or a halogen, the gap in r²SCAN was typically 30 to 50% narrower than HSE06's, which may itself be too wide."], "caution": "Some of these results are doubtful; see the notes after them.", "values": {"sites": {"Rb": {"Vzz_1e21_V_per_m2": 3.41, "asymmetry": 0.26, "Vzz_axis": "along a", "isotope": "87Rb", "quadrupole_coupling_size_MHz": 11.0, "highest_NQR_line_MHz": 5.57}, "Pb": {"Vzz_1e21_V_per_m2": -18.5, "asymmetry": 0.84}, "Rh": {"Vzz_1e21_V_per_m2": 11.1, "asymmetry": 0.17}, "F1": {"Vzz_1e21_V_per_m2": 14.8, "asymmetry": 0.56}, "F2": {"Vzz_1e21_V_per_m2": 2.53, "asymmetry": 0.93}, "F3": {"Vzz_1e21_V_per_m2": 14.3, "asymmetry": 0.22}}}, "structure": {"cell": {"a": 7.423, "b": 8.084, "c": 10.387}, "sites": [["Rb", "4e", 0, 0.25, 0.594], ["Pb", "4a", 0, 0, 0], ["Rh", "4c", 0.25, 0.25, 0.25], ["F", "4e", 0, 0.25, 0.1813], ["F", "4e", 0, 0.25, 0.8746], ["F", "16j", 0.2098, 0.0779, 0.3818]], "relaxed_in": "r²SCAN", "starting_structure": "a calculated one from the Alexandria database"}, "ground_state": {"method": "r²SCAN", "program": "dft", "energy_above_hull_meV_per_atom": 33, "magnetic_order": "none"}, "notes_on_the_results": {"notes": ["Where the asymmetry is near 1, Vzz's sign and axis say little."]}, "run_times": {"this_property": ["r²SCAN single point with electric field gradients (18 atoms, 5×5×5 k-mesh): 40 s on 4 vCPUs (Intel Xeon)."]}}